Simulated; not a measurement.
{"material": "amorphous Ge₃₂Se₂₅Te₂₄S₁₉", "family": "infrared chalcogenide glasses", "design": {"base": "Ge", "second": "Te", "second_percent": 24, "third": "Se", "third_percent": 25, "fourth": "S", "fourth_percent": 19}, "nominal_atomic_percent": {"Ge": 32.0, "S": 19.0, "Se": 25.0, "Te": 24.0}, "method": "One cell of this glass, which learned potentials quenched from the melt and DFT then relaxed. One cell's values scatter about the glass's. The melts were cooled under a load, which was chosen to bring six trial glasses near their measured densities. So fast a quench leaves more disorder than a real glass has, and the composition may really crystallise or unmix. VASP then calculated the cells in r²SCAN+rVV10 at one k-point, without spin. A learned potential proposes how the ions follow a strain or a field, and directions in which it slides are pinned. That can leave one cell's modulus a fifth too high. The moduli are Voigt's averages, an upper bound. Neighbours are counted within 0.4 Å of the sum of their covalent radii but not across four-membered rings, and their means are over the atoms. The mean bond length averages each kind of bond's median. The formation energy is from the elements' crystals and molecules, with no correction. The electrons' responses are plain r²SCAN's. The spectrum is of independent electrons on a finer mesh, with the empty bands raised by HSE06's shift. Tauc's line is fitted where α is 100,000 to 400,000 per cm. The index is at 1550 nm, from that spectrum alone. The index leaves out the defects' absorption, below the Tauc gap or under 0.25 eV in r²SCAN. A nearly gapless cell's index can be a fifth from the others'.", "check_against_measurements": {"summary": "Against measurements on chalcogenide films and glasses, this method's mean error, and its root-mean-square error in a change, were: density 3% low and 4% (32 cases, and 1 with no value); Young's modulus 14% low and 20% (32 cases); index 7% high and 11% (18 cases); dielectric constant κ 4% high and 24% (8 cases, and 2 with no value); Tauc gap 22% low and 29% (27 cases). Over amorphous materials of all sorts, they were 1% high and 2% for 50 bond lengths, and 1% high and 13% for 53 coordination numbers. Between like materials the Tauc gap did no better than predicting no change. There were too few cases to judge dielectric constant κ. No formation energy or thermal conductivity was compared.", "properties": {"density": {"bar": "met", "least_change_taken_as_resolved": "10%"}, "Young's modulus": {"bar": "missed, with an error in a change of 20%, against a bar of 13% and 44% for predicting no change", "least_change_taken_as_resolved": "22%"}, "refractive index": {"bar": "missed, with an error in a change of 11%, against a bar of 3.5% and 22% for predicting no change", "least_change_taken_as_resolved": "13%"}, "mean bond length": {"bar": "missed, with an error in a change of 2.7% among films, against a bar of 2% and 22% for predicting no change", "least_change_taken_as_resolved": "4%"}, "mean coordination number": {"bar": "missed, with an error in a change of 13% (15% among films), against a bar of 10% and 69% for predicting no change", "least_change_taken_as_resolved": "17%"}}, "failed": {"Tauc gap, between like materials": "an error in a change of 29%, against a bar of 9% and 24% for predicting no change"}}, "atoms_in_the_cell": {"Ge": 32, "S": 19, "Se": 25, "Te": 24}, "density_g_per_cm3": 4.306, "youngs_modulus_gpa": 19.86, "mean_coordination": 2.7, "mean_bond_length_angstrom": 2.445, "formation_energy_ev_per_atom": -0.133, "static_dielectric_constant": 11.608, "refractive_index": 2.9, "tauc_gap_ev": 1.104, "bulk_modulus_gpa": 14.692, "shear_modulus_gpa": 7.79, "electronic_dielectric_constant": 7.806, "hse06_gap_between_levels_at_gamma_ev": 0.953, "failures": [], "structure_from_the_learned_potential": {"cubic_cell_side_angstrom": 14.499, "positions_angstrom": {"Ge": [[14.129, 4.456, 1.93], [10.59, 5.356, 9.855], [9.929, 1.566, 7.622], [9.472, 5.159, 2.384], [7.608, 7.048, 11.002], [1.82, 2.73, 3.951], [5.394, 12.826, 1.428], [12.559, 2.936, 5.838], [3.843, 10.255, 1.698], [4.796, 0.26, 10.686], [11.127, 2.459, 0.632], [0.551, 9.53, 11.131], [0.93, 6.202, 12.712], [10.643, 11.361, 11.043], [13.596, 9.558, 4.766], [3.497, 4.574, 12.266], [1.064, 4.566, 5.42], [6.561, 3.698, 12.374], [2.477, 7.762, 5.867], [6.168, 7.718, 2.491], [8.126, 6.981, 14.233], [10.048, 12.188, 7.575], [9.188, 8.854, 8.593], [13.722, 10.97, 12.683], [12.464, 2.878, 9.654], [3.025, 11.903, 10.235], [11.046, 7.773, 2.842], [4.241, 13.359, 7.318], [7.281, 14.392, 6.173], [4.501, 0.501, 3.987], [10.809, 1.078, 12.068], [12.802, 10.107, 8.224]], "S": [[12.573, 12.427, 11.372], [3.311, 13.589, 5.281], [6.704, 0.136, 4.009], [10.757, 6.426, 1.034], [13.246, 3.105, 0.202], [4.977, 4.067, 10.586], [10.395, 3.263, 6.114], [1.709, 3.321, 1.818], [1.916, 6.293, 4.266], [6.278, 7.049, 12.719], [13.386, 4.998, 5.686], [6.331, 12.619, 7.116], [14.309, 7.444, 11.168], [12.783, 5.126, 9.569], [4.019, 8.008, 1.871], [9.279, 12.549, 9.692], [3.081, 11.603, 8.001], [0.381, 10.179, 8.972], [10.216, 3.042, 2.612]], "Se": [[9.545, 13.681, 5.772], [9.14, 10.193, 6.674], [12.945, 1.683, 3.825], [4.589, 3.189, 13.844], [3.223, 6.841, 12.81], [9.853, 6.571, 11.773], [13.159, 1.787, 11.582], [11.292, 9.227, 9.931], [9.812, 3.054, 13.34], [1.247, 3.998, 11.839], [10.013, 3.02, 9.84], [7.59, 9.019, 1.152], [3.957, 0.87, 8.51], [9.835, 6.382, 4.359], [7.455, 9.257, 10.101], [6.573, 8.489, 4.719], [14.427, 6.468, 0.282], [12.406, 12.343, 7.628], [5.307, 11.311, 3.251], [2.89, 9.77, 11.301], [4.668, 11.347, 14.224], [4.117, 2.718, 4.621], [5.222, 12.447, 10.86], [3.803, 0.099, 1.77], [12.588, 8.43, 6.619]], "Te": [[1.685, 7.007, 8.229], [0.586, 0.493, 4.577], [2.331, 4.412, 7.677], [1.61, 10.137, 5.172], [9.336, 6.371, 7.734], [1.197, 13.697, 10.781], [8.081, 13.443, 12.954], [7.288, 2.102, 7.426], [1.015, 12.349, 14.072], [13.571, 7.639, 3.113], [6.894, 5.21, 1.703], [7.157, 1.157, 11.286], [11.596, 14.365, 0.124], [7.747, 13.953, 1.084], [14.306, 0.587, 0.244], [12.341, 11.563, 3.688], [1.277, 10.881, 1.963], [9.732, 10.583, 13.348], [10.032, 10.208, 2.81], [13.612, 1.564, 7.768], [6.857, 5.367, 9.149], [12.199, 9.365, 13.997], [5.006, 7.516, 6.44], [2.861, 0.871, 12.322]]}}, "structure_relaxed_by_dft": {"cubic_cell_side_angstrom": 14.539, "positions_angstrom": {"Ge": [[14.175, 4.326, 1.959], [10.47, 5.457, 9.909], [9.832, 1.722, 7.613], [9.557, 5.149, 2.428], [7.56, 7.177, 11.143], [1.877, 2.64, 3.911], [5.525, 12.764, 1.389], [12.634, 2.966, 5.923], [3.934, 10.212, 1.678], [4.765, 0.442, 10.631], [11.057, 2.388, 0.723], [0.627, 9.583, 11.131], [0.843, 6.233, 12.771], [10.724, 11.418, 11.261], [13.692, 9.515, 4.769], [3.451, 4.702, 12.334], [1.175, 4.495, 5.377], [6.537, 3.725, 12.257], [2.522, 7.7, 5.844], [6.295, 7.733, 2.599], [8.132, 7.094, 14.32], [10.116, 12.308, 7.728], [9.228, 9.019, 8.725], [13.839, 10.967, 12.731], [12.266, 2.9, 9.772], [2.997, 12.014, 10.171], [11.227, 7.752, 2.717], [4.211, 13.529, 7.283], [7.313, 14.492, 6.143], [4.615, 0.467, 3.879], [10.581, 0.992, 12.238], [12.822, 10.117, 8.248]], "S": [[12.705, 12.448, 11.42], [3.358, 13.656, 5.192], [6.804, 0.024, 3.937], [10.843, 6.295, 0.985], [13.197, 2.974, 0.256], [4.873, 4.301, 10.571], [10.485, 3.426, 6.178], [1.641, 3.079, 1.736], [2.062, 6.214, 4.214], [6.243, 7.311, 12.881], [13.556, 4.988, 5.708], [6.322, 12.784, 7.169], [14.442, 7.468, 11.127], [12.667, 5.136, 9.724], [4.158, 7.963, 1.94], [9.414, 12.698, 9.852], [2.96, 11.81, 7.917], [0.391, 10.081, 8.922], [10.241, 3.018, 2.731]], "Se": [[9.622, 13.801, 5.913], [9.159, 10.344, 6.796], [13.016, 1.633, 3.967], [4.549, 3.192, 13.776], [3.104, 6.921, 13.042], [9.785, 6.591, 11.903], [12.919, 1.703, 11.647], [11.336, 9.272, 10.009], [9.677, 3.027, 13.538], [1.224, 4.053, 11.861], [9.812, 3.135, 9.853], [7.729, 9.068, 1.312], [3.874, 1.006, 8.445], [10.006, 6.452, 4.329], [7.535, 9.421, 10.276], [6.703, 8.478, 4.816], [14.174, 6.23, 0.208], [12.49, 12.374, 7.656], [5.327, 11.31, 3.267], [2.989, 9.827, 11.146], [4.804, 11.255, 14.234], [4.204, 2.699, 4.478], [5.169, 12.648, 10.775], [3.933, 0.038, 1.66], [12.554, 8.467, 6.599]], "Te": [[1.671, 6.868, 8.165], [0.653, 0.469, 4.733], [2.468, 4.298, 7.618], [1.676, 10.071, 5.16], [9.23, 6.555, 7.81], [1.182, 13.769, 10.799], [7.852, 12.741, 12.873], [7.227, 2.28, 7.152], [1.084, 12.381, 14.107], [13.759, 7.639, 3.045], [6.98, 5.254, 1.7], [7.073, 1.3, 11.241], [11.549, 14.333, 0.194], [7.813, 13.883, 0.782], [14.263, 0.552, 0.389], [12.57, 11.537, 3.587], [1.345, 10.73, 1.828], [9.881, 10.778, 13.665], [10.235, 10.207, 2.819], [13.489, 1.565, 7.934], [6.717, 5.608, 9.204], [12.42, 9.192, 13.817], [5.031, 7.569, 6.504], [2.83, 0.968, 12.306]]}}, "run_times": ["melt and quench on a learned NEP in LAMMPS, and an anneal on PET-MAD-S 1.6, 6 runs (100 atoms): 1,050 to 1,089 s each on 4 vCPUs (AMD EPYC).", "r²SCAN+rVV10 relaxation in VASP, 6 runs (100 atoms): 849 to 1,604 s each on 16 vCPUs (AMD EPYC, Intel Xeon).", "r²SCAN response to a field in VASP, 4 runs (100 atoms): 1,601 to 2,598 s each on 16 vCPUs (AMD EPYC, Intel Xeon).", "r²SCAN+rVV10 force constants in VASP, 4 runs (100 atoms): 528 to 1,010 s each on 16 vCPUs (AMD EPYC, Intel Xeon).", "r²SCAN+rVV10 elastic constants in VASP, 6 runs (100 atoms): 808 to 1,533 s each on 16 vCPUs (AMD EPYC, Intel Xeon).", "HSE06 levels in VASP, 4 runs (100 atoms): 151 to 226 s each on 16 vCPUs (AMD EPYC, Intel Xeon).", "r²SCAN optical spectrum in VASP, 4 runs (100 atoms): 519 to 759 s each on 16 vCPUs (AMD EPYC, Intel Xeon)."]}